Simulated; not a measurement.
{"title": "First ligand exchange, on amorphous SiO₂ with 4.1 OH per nm²: SiH₂(NMe₂)₂ binds at O–H and loses NMe₂ as HNMe₂", "sort": "first ligand exchange", "process": "Steps of this sort occur in a precursor's half-cycle of atomic layer deposition. These molecules and this surface are one of many combinations that were calculated for comparison, and need not be a working process.", "equation": "O–H* + SiH₂(NMe₂)₂ → O–SiH₂(NMe₂)* + HNMe₂", "notation": "A star marks what is bound to the surface. NMe₂ is dimethylamido.", "surface": "amorphous SiO₂ with 4.1 OH per nm²", "molecules": ["SiH₂(NMe₂)₂, bis(dimethylamino)silane", "HNMe₂, dimethylamine"], "series": [{"series": "on several surfaces: SiH₂(NMe₂)₂ binds at X–H and loses NMe₂ as HNMe₂", "what_changes": "the surface", "here": "amorphous SiO₂ with 4.1 OH per nm²"}, {"series": "on amorphous SiO₂ with 4.1 OH per nm²: SiH₂L₂ binds at O–H and loses L as HL", "what_changes": "the ligand L", "here": "NMe₂"}, {"series": "on amorphous SiO₂ with 4.1 OH per nm²: a precursor of Si binds at O–H and loses NMe₂ as HNMe₂", "what_changes": "the rest of the precursor", "here": "SiH₂(NMe₂)₂"}, {"series": "on amorphous SiO₂ with 4.1 OH per nm²: SiH₂(NMe₂)₂ binds at O–H and loses L as HL", "what_changes": "which ligand L reacts", "here": "NMe₂"}, {"series": "on amorphous SiO₂ with 4.1 OH per nm²: SiH₂(NMe₂)₂ loses one NMe₂ after another, the first as it arrives from the gas", "what_changes": "the number of ligands already lost", "here": 0}], "method": {"slab": "The slab was cut from a glass that the learned potential PET-MAD-S 1.6 quenched from the melt, and that r²SCAN+rVV10 relaxed to zero stress. Its lower part is held, and the cut bonds there are capped with H or OH. That potential chose which silanols to condense, and annealed the top, and r²SCAN+rVV10 then chose among several forms. This is one patch of 1.5 nm² of one glass, whose sites differ from each other and from other patches'. It has strained small rings, and hollows about 5 Å deep. For this record DFT relaxed all but the 34 held atoms of the slab's 101 (Si₂₉H₁₂O₆₀), in a periodic cell of 12.05 by 12.04 Å at 91° (1.45 nm²) that is 27.5 Å high. Any DFT that went into making the slab beforehand, as for its lattice constants, was done in our DFT code, another plane-wave PAW code.", "dft": "Plane-wave PAW DFT in VASP 6.6.1, with a cutoff of 500 eV, the Γ point alone, Gaussian smearing of 0.01 eV and a dipole correction. Each gas is one molecule in a box, at the same cutoff. The PAW datasets are VASP's C_GW_new, H_GW, N_GW_new, O_GW_new and Si, whose projectors are applied in real space on slabs. Structures were converged on r²SCAN+rVV10's own forces, to 0.03 eV/Å unless a doubt says otherwise, by our optimiser, in which a learned potential only chooses the next point. Each energy is then a single point from a fresh start, with its total moment held at a whole number. Where a closed shell on a slab had orbitals that polarise easily, or a narrow gap, a start with opposed moments was tried too, and a triplet if that won, if the gap was narrow or, in r²SCAN+rVV10, if one atom had filled and empty levels close together. A molecule with a small gap was tried at other total moments. Other methods began from r²SCAN+rVV10's moments, and on a slab kept an open shell's total. The lowest state is given, and that search can miss a lower one. The values in HSE06-D3(BJ), rev-vdW-DF2 and RPBE are such single points on r²SCAN+rVV10's structures, and not those methods' own minima or saddles. RPBE has no dispersion term, so can put a state that dispersion binds, as it does a large adsorbed molecule, far too high. Short launches in RPBE start each run, seed its spins, and print the charges of r²SCAN+rVV10's orbitals, which they then hold still. Their energies and forces, of which VASP can warn, aren't used.", "search": "Paths were searched with the potential PET-MAD (PET-MAD-S 1.6, learned from r²SCAN without spin), with D3(BJ) added. From 14 choices of reacting atoms it relaxed 214 poses with the bonds half made, tried to climb from 32 of them to saddles, and drove the bonds from 20 other starts, and found 31 paths, repeats included. The choices were of these sorts: at an OH bonded to one Si, with that group's own hydrogen; at an OH bonded to one Si, whose proton is passed on by an OH bonded to one Si. A second learned potential made 184 further searches for saddles and relaxed 200 poses of the adsorbed gas. 6 of the lowest paths were then tried in DFT. The record gives one that runs downhill from the gas if there is one, and otherwise the lowest, preferring those without side reactions. Each saddle has a negative curvature in DFT, and was followed down on both sides. A lower path, or another reaction altogether, may exist. Any barrier between the gas and the path's start wasn't searched for in DFT.", "clusters": "A value “on a cluster” is the slab's in HSE06-D3(BJ), plus the named method's less HSE06-D3(BJ)'s on C4H22N2O2Si3, which is cut from each structure around the reacting atoms, with H on its 6 cut bonds. A gas is its own cluster. Those runs are PySCF's, all-electron and scalar-relativistic (X2C), with density fitting and no counterpoise correction. The functionals are in x2c-TZVPPall with added diffuse functions, and the VV10 and rVV10 terms are evaluated on densities that were converged without them. CCSD(T) is on restricted Hartree–Fock orbitals in x2c-TZVPPall, with a frozen core, and without the empty natural orbitals that MP2 and HSE06 hardly fill. MP2 adds those orbitals and the step to x2c-QZVPPall with diffuse functions, without extrapolating. Whatever the cluster leaves out, such as most of a molecule's binding by dispersion, stays the hybrid's. As a test of the cut, the change from r²SCAN+rVV10 to HSE06-D3(BJ) in the reaction energy differs by 0.06 eV between cluster and slab, or 8% of that value. In six other cases, ωB97M-V's values on a cluster lay a mean 0.07 eV (6%) from its values on the whole slab in our DFT code, mostly binding more, and 0.19 eV (25%) for one adsorption.", "zero_point_terms": "They are harmonic, from the vibrations of 19 atoms at and around the reacting bonds, with all the others held. Each is for r²SCAN+rVV10's own states, and needn't suit a method whose value is between others. None is given for a value whose free molecule isn't wholly among those atoms. DFT's are from central differences of 0.03 Å, which soften the turning of an X–H, so that a free H₂'s or HF's reads up to about 200i cm⁻¹. "}, "known_errors": ["This sort of step missed our check against measurements. Against 4 measured apparent activation energies, of silanes with silica's OH and of water with Al–CH₃, with zero-point terms added, r²SCAN+rVV10 was off by 0.27 eV on average (31% of their mean size), and too low in 2. On the same structures the error was 0.26 eV (30%) in HSE06-D3(BJ), 0.28 eV (33%) in rev-vdW-DF2, 0.48 eV (56%) in RPBE. Of 5 differences over 0.3 eV between those cases, r²SCAN+rVV10 had the right sign in 3, and was off by 0.45 eV (55%) on average. One reference was measured in supercritical CO₂, and one is our slope through two measured rates. No barrier of a metal precursor, or on a nitride, was checked. As a rough test of energies, one molecule's ligand exchanges in r²SCAN+rVV10 released this share of a whole cycle's measured heat, which includes the film's condensation: 72% for Al₂O₃. These checks, and any counts of repeated searches, are from calculations in our DFT code, another code. On our DFT code's structures for 81 cases, VASP's barriers and energies differed from that code's by a mean 0.016 eV in r²SCAN+rVV10 (1.4% of their mean size), by 0.009 eV or less in HSE06-D3(BJ) and RPBE (under 1%), and by 0.031 eV in rev-vdW-DF2 (3%). In the 38 quickest of 64 cases that were repeated whole, r²SCAN+rVV10's values differed by a median 0.013 eV (1%). But three of those searches ended with another path or site, and had values up to fourfold, or 1.5 eV, apart.", "In 97 random steps of this kind, searched with one potential, a second search with twice the tries found a path more than 0.1 eV lower, or one with no barrier, in 16, where barriers averaged 0.9 eV. Three slower ones hadn't ended, and neither search can find a mechanism that wasn't among its routes.", "In our DFT code, a finer k-mesh moved barriers and reaction energies by under 0.01 eV on average (under 1%), and by 0.17 eV at most.", "Energies are electronic ones, extrapolated to no smearing, with no zero-point, thermal or entropy terms and no spin–orbit coupling. They hold for this slab and coverage, and the slab's size wasn't varied for this case."], "doubts": ["Some of these results are doubtful; see the notes after them."], "reacting_bonds": {"site_and_mechanism": "at an OH bonded to one Si, whose proton is passed on by an OH bonded to one Si", "bonds_to_form": ["H99–N115", "Si102–O96", "H97–O98"], "bonds_to_break": ["O98–H99", "O96–H97"], "bonds_free_to_break_or_stay": ["Si102–N115"]}, "outcome": "One saddle was found on the path. The path's largest rise is from the path's end to the products apart.", "values": [{"quantity": "barrier, for a later part of the step", "definition": "The energy of the saddle less that of the adsorbed complex. The path itself starts 0.27 eV above the latter, and no barrier between those two was calculated.", "eV": {"r²SCAN+rVV10": 0.3, "CCSD(T) on a cluster": 0.4, "HSE06-D3(BJ)": 0.32, "rev-vdW-DF2": 0.23, "RPBE": 0.51, "ωB97M-V on a cluster": 0.36}, "agreement": "The slab's 3 methods with dispersion span 0.09 eV, or 30% of r²SCAN+rVV10's value.", "zero_point_term_to_add_eV": {"r²SCAN+rVV10": -0.03}}, {"quantity": "saddle's energy from the gas, for a later part of the step", "definition": "The energy of the saddle less that of the reactants apart. It's negative where the saddle lies below the gas's level.", "eV": {"r²SCAN+rVV10": -0.84, "CCSD(T) on a cluster": -0.77, "HSE06-D3(BJ)": -0.82, "rev-vdW-DF2": -0.89, "RPBE": 0.38, "ωB97M-V on a cluster": -0.81}, "agreement": "The slab's 3 methods with dispersion agree on the sign, and span 0.07 eV, or 8% of r²SCAN+rVV10's value. RPBE, without dispersion, has the opposite sign to r²SCAN+rVV10."}, {"quantity": "reverse barrier, for a part of the step", "definition": "The energy of the saddle less that of the path's end.", "eV": {"r²SCAN+rVV10": 0.52, "CCSD(T) on a cluster": 0.59, "HSE06-D3(BJ)": 0.53, "rev-vdW-DF2": 0.4, "RPBE": 0.37, "ωB97M-V on a cluster": 0.58}, "agreement": "The slab's 3 methods with dispersion span 0.13 eV, or 25% of r²SCAN+rVV10's value.", "zero_point_term_to_add_eV": {"r²SCAN+rVV10": -0.1}}, {"quantity": "largest rise", "definition": "Each method's own largest rise from one state to a later one, between the reactants and the products, among the states that it calculated. In r²SCAN+rVV10 it's from the path's end to the products apart.", "eV": {"r²SCAN+rVV10": 0.63, "CCSD(T) on a cluster": 0.55, "HSE06-D3(BJ)": 0.57, "rev-vdW-DF2": 0.56, "RPBE": 0.51, "ωB97M-V on a cluster": 0.58}, "agreement": "The slab's 3 methods with dispersion span 0.07 eV, or 11% of r²SCAN+rVV10's value.", "zero_point_term_to_add_eV": {"r²SCAN+rVV10": -0.1}}, {"quantity": "adsorption energy", "definition": "The energy of the adsorbed complex less that of the reactants apart. It's negative where the gas binds, before it reacts. Only places near the reacting sites were searched.", "eV": {"r²SCAN+rVV10": -1.14, "CCSD(T) on a cluster": -1.18, "HSE06-D3(BJ)": -1.14, "rev-vdW-DF2": -1.12, "RPBE": -0.13, "ωB97M-V on a cluster": -1.17}, "agreement": "The slab's 3 methods with dispersion agree on the sign, and span 0.02 eV, or 2% of r²SCAN+rVV10's value. RPBE, without dispersion, has the same sign as r²SCAN+rVV10."}, {"quantity": "reaction energy", "definition": "The energy of the products apart less that of the reactants apart. It's negative where the step releases energy. The surface after was relaxed from this path's end, and may not be in its lowest form.", "eV": {"r²SCAN+rVV10": -0.74, "CCSD(T) on a cluster": -0.82, "HSE06-D3(BJ)": -0.78, "rev-vdW-DF2": -0.72, "RPBE": -0.54, "ωB97M-V on a cluster": -0.8}, "agreement": "The slab's 3 methods with dispersion agree on the sign, and span 0.06 eV, or 8% of r²SCAN+rVV10's value. RPBE, without dispersion, has the same sign as r²SCAN+rVV10."}, {"quantity": "reaction energy to the lowest product found", "definition": "The same equation's energy, to the lowest product of a separate search over sites and conformers, which a learned potential proposed and DFT relaxed. No path to that product was calculated. This case's series take this value. Its route or site, before it relaxed: at an OH bonded to one Si, with that group's own hydrogen. In it O92 is bonded to Si71 and Si102; Si102 is bonded to H103, H104, O92 and N106.", "eV": {"r²SCAN+rVV10": -1.19, "HSE06-D3(BJ)": -1.2, "rev-vdW-DF2": -1.15, "RPBE": -0.7}, "agreement": "The slab's 3 methods with dispersion agree on the sign, and span 0.05 eV, or 4% of r²SCAN+rVV10's value. RPBE, without dispersion, has the same sign as r²SCAN+rVV10."}, {"quantity": "reaction energy before anything leaves", "definition": "The energy of the path's end less that of the reactants apart.", "eV": {"r²SCAN+rVV10": -1.37, "CCSD(T) on a cluster": -1.37, "HSE06-D3(BJ)": -1.35, "rev-vdW-DF2": -1.29, "RPBE": 0.01, "ωB97M-V on a cluster": -1.38}, "agreement": "The slab's 3 methods with dispersion agree on the sign, and span 0.08 eV, or 6% of r²SCAN+rVV10's value."}, {"quantity": "desorption energy of what leaves", "definition": "The energy of the products apart less that of the path's end. It includes the surface's relaxation afterwards, and no barrier to it was searched for.", "eV": {"r²SCAN+rVV10": 0.63, "CCSD(T) on a cluster": 0.55, "HSE06-D3(BJ)": 0.57, "rev-vdW-DF2": 0.56, "RPBE": -0.55, "ωB97M-V on a cluster": 0.58}, "agreement": "The slab's 3 methods with dispersion agree on the sign, and span 0.07 eV, or 11% of r²SCAN+rVV10's value. RPBE, without dispersion, has the opposite sign to r²SCAN+rVV10.", "zero_point_term_to_add_eV": {"r²SCAN+rVV10": -0.1}}], "notes": ["No rate is given, since the barrier or the vibrations that were calculated don't support one.", "HSE06-D3(BJ)'s exact exchange is on VASP's coarser grid (PRECFOCK = Fast). "], "states": {"about": "All of these are r²SCAN+rVV10's, unless a key names another method. An atom's number is its place in the cell, and a bonded neighbour is any atom within about 1.3 times the sum of the covalent radii, which at a saddle can be a mere contact. Energies count from the surface before the step, with any arriving gas far away. An imaginary wavenumber is from DFT's curvature along a direction that the optimiser's model gave, so its size is roughly a lower limit. Stiff vibrations are the harmonic ones above 1300 cm⁻¹, of the atoms around the reacting bonds alone. A slab's gap and edges are those of the whole thin slab at its k-points, surface states and underside included, so they aren't the material's own. Where a molecule has no bound empty level, its LUMO is a state of its box. The dipole is the whole cell's, and is positive where its positive end is on top. Bader's charges are from VASP's smooth valence density, in basins that critic2 found, and in tests lay up to 0.23 e from those of our DFT code (about 6% of Si's, and 10% of H's). ", "in_order": [{"state": "the surface before the step", "is": "a minimum", "lengths_Å": {"H97–O98": 2.92, "O98–H99": 0.98, "O96–H97": 0.97}, "stiff_vibrations_per_cm": [3447, 3608], "bonded_neighbours_Å": {"O96": "H97 0.97, Si72 1.63", "H97": "O96 0.97", "O98": "H99 0.98, Si74 1.59", "H99": "O98 0.98"}, "bader_charges_e": {"O96": -1.48, "H97": 0.69, "O98": -1.51, "H99": 0.71}, "gap_eV": {"r²SCAN+rVV10": 6.2, "HSE06-D3(BJ)": 7.32}, "band_edges_from_the_vacuum_eV": {"r²SCAN+rVV10": {"highest_filled": -8.14, "lowest_empty": -1.94}, "HSE06-D3(BJ)": {"highest_filled": -9.09, "lowest_empty": -1.78}}, "dipole_e_Å": -0.5}, {"state": "the arriving gas", "is": "a molecule of SiC₄H₁₄N₂", "lengths_Å": {"Si102–N115": 1.71}, "bonded_neighbours_Å": {"Si102": "H104 1.49, H103 1.49, N115 1.71, N106 1.71", "N115": "C116 1.45, C114 1.45, Si102 1.71"}, "bader_charges_e": {"Si102": 2.86, "N115": -1.57}, "homo_lumo_gap_eV": {"r²SCAN+rVV10": 4.98, "HSE06-D3(BJ)": 5.34}}, {"state": "the adsorbed complex", "is": "a minimum off the path, the lowest that was found with the gas whole, which may lie at another site", "energy_eV": -1.14, "lengths_Å": {"Si102–N115": 1.75, "N115–H101": 1.64, "N106–H93": 1.77}, "bonded_neighbours_Å": {"H93": "O92 0.99", "H101": "O100 1.03", "Si102": "H103 1.48, H104 1.48, N106 1.74, N115 1.75", "N106": "C107 1.47, C105 1.47, Si102 1.74", "N115": "C114 1.48, C116 1.48, Si102 1.75"}, "bader_charges_e": {"H93": 0.66, "H101": 0.65, "Si102": 2.83, "N106": -1.54, "N115": -1.51, "sum over the atoms from the gas": 0.15}, "gap_eV": {"r²SCAN+rVV10": 5.0, "HSE06-D3(BJ)": 5.9}, "dipole_e_Å": -0.04}, {"state": "the path's start", "is": "a minimum", "energy_eV": -0.87, "lengths_Å": {"H99–N115": 1.07, "Si102–O96": 2.73, "H97–O98": 1.48, "O98–H99": 1.63, "O96–H97": 1.03, "Si102–N115": 1.87}}, {"state": "the saddle", "is": "a saddle", "energy_eV": -0.84, "lengths_Å": {"H99–N115": 1.05, "Si102–O96": 2.38, "H97–O98": 1.24, "O98–H99": 1.78, "O96–H97": 1.17, "Si102–N115": 1.89}, "angles_deg": {"O98–H99–N115": 167, "Si102–N115–H99": 104, "H97–O96–Si102": 103, "N115–Si102–O96": 77, "H99–O98–H97": 73, "O96–H97–O98": 166}, "bonded_neighbours_Å": {"O96": "H97 1.17, Si72 1.60", "H97": "O96 1.17, O98 1.24", "O98": "H97 1.24, Si74 1.58", "H99": "N115 1.05", "Si102": "H103 1.47, H104 1.47, N106 1.71, N115 1.89", "N115": "H99 1.05, C114 1.48, C116 1.49, Si102 1.89"}, "bader_charges_e": {"O96": -1.52, "H97": 0.67, "O98": -1.51, "H99": 0.53, "Si102": 2.81, "N115": -1.41}, "gap_eV": {"r²SCAN+rVV10": 4.03, "HSE06-D3(BJ)": 4.9}, "dipole_e_Å": -0.11}, {"state": "the path's end", "is": "a minimum", "energy_eV": -1.37, "lengths_Å": {"H99–N115": 1.02, "Si102–O96": 1.72, "H97–O98": 0.98, "O98–H99": 2.34, "O96–H97": 1.77, "Si102–N115": 2.23}, "bonded_neighbours_Å": {"O96": "Si72 1.61, Si102 1.72", "H97": "O98 0.98", "O98": "H97 0.98, Si74 1.60", "H99": "N115 1.02", "Si102": "H103 1.49, H104 1.49, O96 1.72, N106 1.73, N115 2.23", "N115": "H99 1.02, C116 1.46, C114 1.46, Si102 2.23"}, "bader_charges_e": {"O96": -1.63, "H97": 0.71, "O98": -1.51, "H99": 0.45, "Si102": 2.89, "N115": -1.25}, "gap_eV": {"r²SCAN+rVV10": 3.01, "HSE06-D3(BJ)": 3.87}, "dipole_e_Å": -0.5}, {"state": "the surface after the step", "is": "a minimum", "lengths_Å": {"Si102–O96": 1.68, "H97–O98": 0.98, "O96–H97": 1.82}, "stiff_vibrations_per_cm": [2220, 2262, 3529], "bonded_neighbours_Å": {"O96": "Si72 1.63, Si102 1.68", "H97": "O98 0.98", "O98": "H97 0.98, Si74 1.60", "Si102": "H103 1.47, H104 1.48, O96 1.68, N106 1.69"}, "bader_charges_e": {"O96": -1.63, "H97": 0.7, "O98": -1.5, "Si102": 2.89}, "gap_eV": {"r²SCAN+rVV10": 4.07, "HSE06-D3(BJ)": 4.93}, "band_edges_from_the_vacuum_eV": {"r²SCAN+rVV10": {"highest_filled": -5.62, "lowest_empty": -1.55}, "HSE06-D3(BJ)": {"highest_filled": -6.32, "lowest_empty": -1.39}}, "dipole_e_Å": -0.19}, {"state": "the leaving gas", "is": "a molecule of C₂H₇N", "lengths_Å": {"H99–N115": 1.01}, "bonded_neighbours_Å": {"H99": "N115 1.01", "N115": "H99 1.01, C114 1.45, C116 1.45"}, "bader_charges_e": {"H99": 0.4, "N115": -1.14}, "homo_lumo_gap_eV": {"r²SCAN+rVV10": 5.13, "HSE06-D3(BJ)": 5.61}}]}, "structures": {"about": "Positions in Å of the reacting groups and the atoms that hold them, with the vacuum along +z. The slab is periodic in its plane, so two bonded atoms may be printed a cell apart. The minima and saddles are r²SCAN+rVV10's.", "the path's start": "Si72 8.34 6.39 14.75; Si74 7.30 2.03 14.87; O96 7.38 5.55 15.71; H97 7.48 4.52 15.82; O98 7.19 3.08 16.03; H99 5.75 3.83 15.90; Si102 5.04 5.79 17.08; H103 6.06 5.27 18.01; H104 5.25 6.98 16.26; C105 3.24 5.27 19.13; N106 3.62 6.05 17.97; C107 2.56 6.95 17.52; H108 4.08 4.67 19.48; H109 2.94 5.94 19.95; H110 2.40 4.60 18.92; H111 2.27 7.63 18.33; H112 2.92 7.57 16.69; H113 1.67 6.41 17.18; C114 3.77 3.42 16.32; N115 4.82 4.37 15.88; C116 4.57 4.83 14.48; H117 3.78 2.56 15.64; H118 4.00 3.07 17.33; H119 2.80 3.90 16.30; H120 5.42 5.41 14.14; H121 3.66 5.44 14.46; H122 4.43 3.96 13.84", "the saddle": "Si72 8.32 6.33 14.76; Si74 7.34 2.00 14.86; O96 7.37 5.42 15.67; H97 7.47 4.27 15.82; O98 7.27 3.06 16.02; H99 5.68 3.83 15.82; Si102 5.38 5.94 16.87; H103 6.28 5.37 17.88; H104 5.54 7.08 15.96; C105 3.65 5.80 19.05; N106 4.01 6.41 17.79; C107 2.99 7.30 17.27; H108 4.46 5.18 19.43; H109 3.43 6.57 19.80; H110 2.75 5.17 18.96; H111 2.74 8.07 18.01; H112 3.36 7.81 16.38; H113 2.06 6.77 17.02; C114 3.70 3.74 16.35; N115 4.86 4.48 15.79; C116 4.61 4.86 14.38; H117 3.53 2.84 15.75; H118 3.92 3.44 17.38; H119 2.81 4.38 16.33; H120 5.54 5.26 13.96; H121 3.82 5.61 14.34; H122 4.30 3.98 13.81", "the path's end": "Si72 8.33 6.45 14.73; Si74 7.41 1.93 14.84; O96 7.30 5.63 15.66; H97 7.49 3.89 15.94; O98 7.42 2.92 16.09; H99 5.29 3.74 15.56; Si102 5.97 6.09 16.64; H103 5.79 4.98 17.61; H104 5.04 6.99 15.88; C105 7.39 6.94 18.86; N106 6.52 7.29 17.76; C107 6.38 8.71 17.59; H108 7.40 5.86 19.01; H109 8.43 7.26 18.69; H110 7.06 7.41 19.79; H111 7.34 9.21 17.35; H112 5.68 8.93 16.77; H113 5.99 9.18 18.50; C114 3.46 4.52 15.98; N115 4.81 4.62 15.42; C116 4.77 4.96 14.00; H117 2.84 3.79 15.44; H118 3.52 4.22 17.03; H119 2.97 5.49 15.91; H120 5.78 5.04 13.61; H121 4.27 5.93 13.89; H122 4.21 4.23 13.41"}, "notes_on_the_results": {"doubts": ["At the path's start O98–H99 parted already. No saddle was located for that, and one may lie higher.", "One of the potential's lowest adsorbed complexes reacted as DFT relaxed it, by this step or another, so there may be a way with no barrier, or a deeper well before the saddle."]}, "run_times": ["search for the step's paths with the learned potential PET-MAD and D3(BJ) (122 atoms): 5,668 s on 16 vCPUs (AMD EPYC).", "first guesses at the step's saddles with the learned potential PET-MAD and D3(BJ) (122 atoms): 489 s on 16 vCPUs (AMD EPYC).", "searches for saddles and their ends with a learned potential, and not DFT, 3 runs (122 atoms): 44 to 258 s each on one shared H100.", "relaxations with a learned potential, and not DFT, 2 runs (112 to 122 atoms): 54 to 56 s each on one shared H100.", "checks of the proposed structures with the learned potential PET-MAD and D3(BJ), 2 runs (122 atoms): 62 to 340 s each on 8 vCPUs (Intel Xeon).", "search for the lowest product with the learned potential PET-MAD and D3(BJ) (122 atoms): 1,046 s on 16 vCPUs (AMD EPYC).", "single points of a molecule or a capped cluster in HSE06-D3(BJ), ωB97M-V, r²SCAN+rVV10, in a triple-zeta basis, in PySCF, 4 runs (10 to 23 atoms): 28 to 181 s each on 8 vCPUs (AMD EPYC).", "CCSD(T) of a molecule or a capped cluster in a triple-zeta basis, with MP2 in a quadruple-zeta one, in PySCF, 2 runs (10 to 12 atoms): 22 to 48 s each on 8 vCPUs (AMD EPYC).", "CCSD(T) of a molecule or a capped cluster in a triple-zeta basis, with MP2 in a quadruple-zeta one, in PySCF, 2 runs (21 to 23 atoms): 237 to 612 s each on 16 vCPUs (AMD EPYC).", "single points of a molecule or a capped cluster in HSE06-D3(BJ), ωB97M-V, r²SCAN+rVV10, in a triple-zeta basis, in PySCF, 3 runs (33 atoms): 209 to 292 s each on 16 vCPUs (AMD EPYC).", "CCSD(T) of a molecule or a capped cluster in a triple-zeta basis, with MP2 in a quadruple-zeta one, in PySCF, in which at least one calculation stopped for want of memory, 3 runs (33 atoms): 77 to 128 s each on 16 vCPUs (AMD EPYC).", "CCSD(T) of a molecule or a capped cluster in a triple-zeta basis, with MP2 in a quadruple-zeta one, in PySCF, 3 runs (33 atoms): 1,777 to 2,193 s each on 32 vCPUs (Intel Xeon)."]}